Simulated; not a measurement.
{"formula": "Sr2ScRuO6", "space_group": "C2/m", "property": "band gap", "method": {"name": "HSE06, without phonons or spin–orbit coupling", "program": "dft", "known_error": "In our one test on a magnet of a 4d or 5d metal HSE06's gap was about 2 eV wider than the measured one, and in 44 magnetic insulators of 3d metals it missed by 0.7 eV on average."}, "notes": ["Whether the gap is direct is judged in the zone of the magnetic cell, which is twice as large as the crystal's primitive cell and folds its bands.", "The remaining notes are on the crystal's structure and ground state.", "r²SCAN can choose the wrong magnetic order, or give one to a crystal that really has none."], "caution": "The crystal's structure or ground state is in some doubt; see the notes after the results.", "structure": {"cell": {"a": 9.744, "b": 5.624, "c": 5.665, "beta": 125.4}, "sites": [["Sr", "4i", 0.2494, 0, 0.7463], ["Sc", "2a", 0, 0, 0], ["Ru", "2d", 0, 0.5, 0.5], ["O", "4i", 0.2583, 0, 0.2051], ["O", "8j", 0.0279, 0.2572, 0.2866]], "relaxed_in": "r²SCAN", "starting_structure": "a calculated one, made by putting other elements into a structure from the Materials Project or the Crystallography Open Database and relaxing it with the learned potential PET-OMat"}, "values": {"band_gap_eV": 2.06, "gap_type": "indirect", "least_direct_gap_eV": 2.29}, "ground_state": {"method": "r²SCAN", "program": "dft", "energy_above_hull_meV_per_atom": 0, "band_gap_eV": 0.78, "magnetic_order": "antiferromagnetic"}, "notes_on_the_results": {"notes": ["The remaining notes are on the crystal's structure and ground state.", "In its magnetic order, a distortion shifts atoms by up to 0.05 Å, which is averaged out in the structure that is given.", "The ground state leaves out spin–orbit coupling, which is strong on Ru, and can change or remove the moments, and with them the order and any gap."]}, "run_times": {"this_property": ["HSE06 single point with band energies (20 atoms, 36 k-points, bands at 9 k-points, spin-polarised): 71 s on 16 vCPUs (AMD EPYC)."]}}